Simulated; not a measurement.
{"material": "amorphous Ti₅₀La₂₈Ge₁₃Ta₉ oxide", "family": "optical oxide films and glasses", "design": {"base": "Ti", "second": "Ta", "second_percent": 9, "third": "La", "third_percent": 28, "fourth": "Ge", "fourth_percent": 13}, "nominal_atomic_percent": {"Ge": 4.48, "La": 9.64, "O": 65.58, "Ta": 3.1, "Ti": 17.21}, "method": "The learned potential PET-MAD-S 1.6 cooled 6 melts of about 100 atoms (starting temperature 3300 to 3700 K) at 73 to 81 K/ps, with its pressure corrected to DFT's, to 45% of their starting temperature, and then to 300 K in a few ps. r²SCAN+rVV10 then relaxed each glass's atoms and volume at 0 K. Springs kept the hot anions from pairing. So fast a quench leaves more disorder than a real glass has, and the composition may really crystallise or unmix. VASP then calculated the cells in r²SCAN+rVV10 at one k-point, without spin. A cell counts as relaxed if no force is over 0.15 eV/Å. A learned potential proposes how the ions follow a strain or a field, and directions in which it slides are pinned. That can leave one cell's modulus a fifth too high. The moduli are Voigt's averages, an upper bound. Neighbours are counted within 1.32 times the cation's usual distance to its three nearest anions, and their means are over the cations. The mean bond length averages each kind of bond's median. The formation energy is from the elements' crystals and molecules, whose runs had their own cutoff and k-meshes, with no correction. The electrons' responses are plain r²SCAN's. The spectrum is of independent electrons on a finer mesh, with the empty bands raised by HSE06's shift. Tauc's line is fitted where α is 30,000 to 200,000 per cm, and no gap is given where it ends well below the cells' lowest transitions. The index is at 633 nm, from ε∞ in a finite field, with that spectrum's dispersion.", "check_against_measurements": {"summary": "Against measurements on dense films and bulk glasses of oxides and oxynitrides, this method's mean error, and its root-mean-square error in a change, were: density 1% low and 5% (45 cases); Young's modulus 18% low and 21% (29 cases); index 1% high and 3% (34 cases); dielectric constant κ 3% low and 37% (76 cases); Tauc gap 13% low and 23% (31 cases, and 1 with no value). Over amorphous materials of all sorts, they were 1% high and 2% for 50 bond lengths, and 1% high and 13% for 53 coordination numbers. No formation energy or thermal conductivity was compared.", "properties": {"density": {"bar": "met", "least_change_taken_as_resolved": "12%"}, "Young's modulus": {"bar": "missed, with an error in a change of 21% (23% among films), against a bar of 11% and 64% for predicting no change", "least_change_taken_as_resolved": "26%"}, "refractive index": {"bar": "missed, with an error in a change of 4.1% among films, against a bar of 3.5% and 19% for predicting no change", "least_change_taken_as_resolved": "7%"}, "dielectric constant κ": {"bar": "missed, with an error in a change of 37% (45% among films), against a bar of 15% and 90% for predicting no change", "least_change_taken_as_resolved": "57%"}, "Tauc gap": {"bar": "missed, with an error in a change of 23%, against a bar of 9% and 39% for predicting no change", "least_change_taken_as_resolved": "26%"}, "mean bond length": {"bar": "missed, with an error in a change of 2.7% among films, against a bar of 2% and 22% for predicting no change", "least_change_taken_as_resolved": "4%"}, "mean coordination number": {"bar": "missed, with an error in a change of 13% (15% among films), against a bar of 10% and 69% for predicting no change", "least_change_taken_as_resolved": "17%"}}}, "density_g_per_cm3": {"mean": 5.175, "standard_error": 0.064, "cells": 6}, "youngs_modulus_gpa": {"mean": 88.635, "standard_error": 3.038, "cells": 6}, "refractive_index": {"mean": 2.142, "standard_error": 0.021, "cells": 4}, "static_dielectric_constant": {"mean": 22.272, "standard_error": 1.865, "cells": 4}, "tauc_gap_ev": {"mean": 4.367, "standard_error": 0.052, "cells": 4}, "mean_coordination": {"mean": 5.947, "standard_error": 0.049, "cells": 6}, "mean_bond_length_angstrom": {"mean": 2.135, "standard_error": 0.006, "cells": 6}, "formation_energy_ev_per_atom": {"mean": -3.238, "standard_error": 0.016, "cells": 6}, "reuss_lower_bound_on_youngs_modulus_gpa": 74.826, "neighbours": {"Ge": {"O": {"number": 4.259, "median_distance_angstrom": 1.767}}, "La": {"O": {"number": 7.877, "median_distance_angstrom": 2.526}}, "O": {"Ge": {"number": 0.293, "median_distance_angstrom": 1.767}, "La": {"number": 1.142, "median_distance_angstrom": 2.526}, "Ta": {"number": 0.272, "median_distance_angstrom": 1.978}, "Ti": {"number": 1.41, "median_distance_angstrom": 1.924}}, "Ta": {"O": {"number": 5.632, "median_distance_angstrom": 1.978}}, "Ti": {"O": {"number": 5.379, "median_distance_angstrom": 1.924}}}, "spectrum": {"note": "Near and below the gap it includes the defect states that so fast a quench leaves.", "photon_energy_ev": [3.4, 3.9, 4.4, 4.9, 5.4, 5.9, 6.4, 6.9, 7.4], "epsilon_2": [0.0, 0.0, 0.046, 0.749, 2.439, 3.83, 4.471, 4.708, 4.977]}, "notes_on_the_results": {"remarks": ["HSE06's highest filled and lowest empty levels at Γ, which may be a defect's, lie 4.42, 4.24, 4.22, 4.31 eV apart in the cells. It puts the six levels on each side of the gap 1.20 eV further apart, on average, than r²SCAN does.", "Tauc's line is fitted to the cells' mean r²SCAN spectrum of independent electrons, raised by that much, where α is 30,000 to 200,000 cm⁻¹. α first reaches 10,000 cm⁻¹ at 4.55 eV and 100,000 cm⁻¹ at 5.05 eV.", "The cells' own indices are 2.079, 2.150, 2.178, 2.161, and those cells' mean density is 5.202 g/cm³."]}, "run_times": ["melt and quench on the learned potential PET-MAD-S 1.6 (with VASP's single points, to correct its pressure), 6 runs (96 to 104 atoms): 9,037 to 14,519 s each on 4 vCPUs (AMD EPYC).", "r²SCAN+rVV10 relaxation in VASP, 6 runs (96 to 104 atoms): 1,707 to 3,085 s each on 16 vCPUs (AMD EPYC, Intel Xeon).", "r²SCAN response to a field in VASP, 4 runs (99 to 104 atoms): 1,836 to 4,174 s each on 16 vCPUs (AMD EPYC, Intel Xeon).", "r²SCAN+rVV10 force constants in VASP, 4 runs (99 to 104 atoms): 1,896 to 4,065 s each on 16 vCPUs (AMD EPYC).", "r²SCAN+rVV10 elastic constants in VASP, 6 runs (96 to 104 atoms): 2,926 to 6,471 s each on 16 vCPUs (AMD EPYC, Intel Xeon).", "HSE06 levels in VASP, 4 runs (99 to 104 atoms): 252 to 521 s each on 16 vCPUs (AMD EPYC, Intel Xeon).", "r²SCAN optical spectrum in VASP, 4 runs (99 to 104 atoms): 673 to 1,876 s each on 16 vCPUs (AMD EPYC, Intel Xeon)."]}